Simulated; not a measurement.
{"formula": "Ge2Sb2Se5", "space_group": "P-3m1", "property": "electric field gradients and quadrupole couplings", "method": {"name": "r²SCAN+rVV10", "program": "dft", "known_error": "In our tests on 74 crystals, 83 quadrupole couplings of various elements lay typically 10% from the measured ones, and within 25% four times in five, though small ones can be far off."}, "notes": ["The gradients are for atoms at rest. Vzz is the tensor's principal value of largest size. A coupling is the size of eQVzz/h, for the isotope's tabulated quadrupole moment Q (Stone, IAEA, INDC(NDS)-0833, 2021). A site's number counts its element's sites in the structure's order.", "Spin–orbit coupling is left out, which can move the gradients at and beside Sb. In our tests it moved some heavy elements' by next to nothing, and Bi's in Bi₂Se₃ by over half.", "The remaining notes are on the crystal's structure and ground state.", "The ground state's two gaps alone don't show whether spin–orbit coupling has inverted the bands."], "caution": "The crystal's structure or ground state is in some doubt; see the notes after the results.", "structure": {"cell": {"a": 3.997, "c": 16.174}, "sites": [["Ge", "2d", "1/3", "2/3", 0.0998], ["Sb", "2c", 0, 0, 0.3156], ["Se", "1a", 0, 0, 0], ["Se", "2d", "1/3", "2/3", 0.4114], ["Se", "2d", "1/3", "2/3", 0.8027]], "relaxed_in": "r²SCAN+rVV10", "starting_structure": "a calculated one, made by putting other elements into a structure from the Materials Project or the Crystallography Open Database and relaxing it with the learned potential PET-OMat"}, "values": {"sites": {"Ge": {"Vzz_1e21_V_per_m2": 0.121, "asymmetry": 0.0, "isotope": "73Ge", "quadrupole_coupling_size_MHz": 0.572, "highest_NQR_line_MHz": 0.095}, "Sb": {"Vzz_1e21_V_per_m2": -1.56, "asymmetry": 0.0, "Vzz_axis": "along c", "isotope": "121Sb", "quadrupole_coupling_size_MHz": 20.4, "highest_NQR_line_MHz": 6.13}, "Se1": {"Vzz_1e21_V_per_m2": -0.39, "asymmetry": 0.0}, "Se2": {"Vzz_1e21_V_per_m2": -3.5, "asymmetry": 0.0}, "Se3": {"Vzz_1e21_V_per_m2": 5.13, "asymmetry": 0.0}}}, "ground_state": {"method": "r²SCAN+rVV10", "program": "dft", "energy_above_hull_meV_per_atom": 41, "magnetic_order": "none"}, "notes_on_the_results": {"notes": ["By Löwdin's projections, Sb's p orbital along the axis of Vzz holds 0.83 electrons, and the two across it 0.83 each on average. These counts move charge from anions to cations, so they compare only between sites with like neighbours, and to about 0.03 electron. In our tests an imbalance of under 0.2 electron followed the gradient poorly.", "The remaining notes are on the crystal's structure and ground state.", "In r²SCAN+rVV10, a gap as narrow as this crystal's is often half the real one, or less."]}, "run_times": {"this_property": ["r²SCAN+rVV10 single point with electric field gradients (9 atoms, 225 k-points): 9 s on 4 vCPUs (AMD EPYC).", "r²SCAN+rVV10 single point (9 atoms, 225 k-points): 14 s on 4 vCPUs (AMD EPYC).", "Together these used 92 vCPU-seconds."]}}